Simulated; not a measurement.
{"formula": "Sc4RhIr2", "space_group": "R-3m", "property": "Bader charges", "method": {"name": "r²SCAN, with Bader's analysis of the density", "program": "our DFT code", "known_error": "In our tests on over 100 crystals, our DFT code's and VASP's mean charges of an element differed by 0.01 e in the median, and by about 0.3 e at most, in perchlorates, where our DFT code's match a calculation with all the electrons."}, "notes": ["A Bader charge is not an oxidation state: in a salt it's usually smaller, and in an alloy it also counts how the atoms share the space.", "Our own script averages the atoms' charges, and gives any maximum of the density on a bond between two like atoms of a non-metal or metalloid to those atoms.", "Electrons between the atoms, as in an electride, count as an atom's unless the density has a maximum there.", "The values leave out spin–orbit coupling."], "values": {"mean_charges_e": {"Sc": 1.54, "Rh": -1.3, "Ir": -2.43}, "mean_basin_volumes_Å3": {"Sc": 11.1, "Rh": 21.4, "Ir": 32.1}}, "structure": {"cell": {"a": 4.514, "c": 22.103}, "sites": [["Sc", "6c", 0, 0, 0.1269], ["Sc", "6c", 0, 0, 0.3778], ["Rh", "3a", 0, 0, 0], ["Ir", "6c", 0, 0, 0.2511]], "relaxed_in": "r²SCAN", "starting_structure": "a calculated one from the Alexandria database"}, "ground_state": {"method": "r²SCAN", "program": "our DFT code", "energy_above_hull_meV_per_atom": 6, "magnetic_order": "none"}, "run_times": {"this_property": ["Our DFT code, r²SCAN single point with Bader charges (7 atoms, 864 k-points): 20 s on 4 vCPUs (AMD EPYC)."]}}